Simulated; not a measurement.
{"formula": "CeO2", "space_group": "Fm-3m", "property": "core-level shift in X-ray photoemission", "of": {"line": "O 1s", "reference": "IrO₂, in space group 136"}, "method": {"name": "r²SCAN without spin–orbit coupling, with a core electron taken out of one atom in a supercell of 48 atoms, and the valence electrons relaxed (ΔSCF). Our own script subtracts the reference crystal's result", "program": "VASP 6.6.1, with our DFT code and pydefect 0.10.1 for a charged supercell's images", "known_error": "In our tests on 16 lines of oxides with a gap, 11 shifts were 0.4 to 1.5 eV above the measured ones, by 1.1 on average, and the others, which were Ti's and those of the narrow-gap Bi₂O₂Se, were up to 0.8 below them."}, "notes": ["The hole leaves the supercell charged. The screening part includes a correction of +0.35 eV for its periodic images, with the electrons' permittivity of 6.9 that our DFT code gives in r²SCAN.", "Counted from the valence band's top, as the known error's measurements of such crystals are too, a shift tells as much of that top as of the atom's charge. Counted from the Fermi level, as most spectra are, the line would lie higher by up to that top's real distance from the conduction band. The top is r²SCAN's, whose error differs between kinds of state, so a small shift between two crystals with unlike tops may be the functional's.", "The f states of Ce are treated as ordinary bands, without spin–orbit coupling or a correction for their correlation. If they lie at the valence band's top, the energy, which is counted from there, is less sure than usual.", "A positive shift is a higher binding energy than the reference's. The initial-state part is from the level's depth in the ground state, and the screening part is positive where the hole is screened less well than in the reference. Satellites, vibrations and surfaces are left out.", "The level's depth is from the crystal's own cell, and the screening part from two runs of the supercell with the same settings, with the hole and without. There the hole's atom is a species of its own, and the others may have softer PAW files.", "The reference was calculated at its measured structure.", "The remaining notes are on the crystal's structure and ground state.", "The gap in r²SCAN is typically 20 to 30% too narrow, by our tests."], "structure": {"cell": {"a": 5.438}, "sites": [["Ce", "4a", 0, 0, 0], ["O", "8c", 0.25, 0.25, 0.25]], "relaxed_in": "r²SCAN", "starting_structure": "a measured one from the Crystallography Open Database"}, "values": {"binding_energy_from_the_valence_band_top_eV": 526.99, "binding_energy_shift_eV": -3.01, "initial_state_part_eV": -3.66, "screening_part_eV": 0.64, "counted_from": "the valence band's top", "reference_counted_from": "the Fermi level"}, "ground_state": {"method": "r²SCAN", "program": "our DFT code", "energy_above_hull_meV_per_atom": 0, "magnetic_order": "none"}, "run_times": {"this_property": ["Our DFT code, r²SCAN DFPT permittivity and Born charges with their ground state (3 atoms, 432 k-points, 576-point k-mesh for the field's response in a reduced basis): 31 s on 4 vCPUs (AMD EPYC).", "pydefect, image-charge correction: 2 s on 4 vCPUs (AMD EPYC).", "Its runs, timed or not, include those on its reference."]}}